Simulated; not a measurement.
{"formula": "MgPd14Ga", "space_group": "P4/mmm", "property": "orbital make-up of the electronic states", "method": {"name": "r²SCAN, with Löwdin's projections of the states", "program": "our DFT code", "known_error": "In our tests on 61 crystals, our DFT code and VASP agreed within 0.05 eV on a centre and 1 point on a share nine times in ten, but another choice of orbitals often changes a share by 10 to 60% of itself, and typically moves a centre by 0.1 eV, or by 0.3 for an early metal's d and 0.7 for a metal's p."}, "notes": ["Our DFT code projects the states on free atoms' orbitals, made orthogonal by Löwdin's method, and our own script averages over energy, so counts and shares are approximate.", "A shell's centre is the mean energy of the middle 80% of its filled states, over all its element's atoms, and its marks are the means around their 10% and 90% points. Its count includes its share of the bonds, so a formally empty shell has one too.", "Energies are from the Fermi level, and states are counted down to −12 eV, or −17 for Ga 4s and Ga 4p. A shell may have gaps between its marks, so its centre is a mean and needn't be a level. Weight in a distant band can pull a mark far out, and the centre too.", "Densities of states are of both spins, and are converged to about 5%, except beside narrow peaks and in dips. Those at the Fermi level are averaged over about 0.1 eV, so beside a steep edge they take in its tail.", "The rest of the states lies in shells that aren't named, such as most elements' outer s, or in no orbital, as between the atoms. Most metals' empty p shells aren't projected on, so their neighbours' counts and shares take in part of that weight."], "values": {"filled_shells": {"Pd 4d": {"electrons_per_atom": 9.3, "centre_eV": -2.55, "lower_mark_eV": -4.5, "upper_mark_eV": -0.6}, "Ga 4s": {"electrons_per_atom": 1.2, "centre_eV": -6.98, "lower_mark_eV": -8.2, "upper_mark_eV": -1.7}, "Ga 4p": {"electrons_per_atom": 2.0, "centre_eV": -3.91, "lower_mark_eV": -5.5, "upper_mark_eV": -1.4}}, "states_at_the_fermi_level_per_eV_per_atom": 1.13, "mean_states_per_eV_per_atom_in_ranges_from_the_fermi_level": {"−1.5 to 0 eV": 1.66, "−0.3 to 0 eV": 1.48, "0 to 0.3 eV": 0.77, "0 to 1.5 eV": 0.39}, "shares_at_the_fermi_level_percent": {"Pd 4d": 92, "Ga 4p": 1, "the rest": 6}, "states_at_the_fermi_level_per_eV_per_atom_of_its_element": {"Pd 4d": 1.19, "Ga 4s": 0.086, "Ga 4p": 0.19}}, "structure": {"cell": {"a": 5.539, "c": 7.761}, "sites": [["Mg", "1a", 0, 0, 0], ["Pd", "1b", 0, 0, 0.5], ["Pd", "1d", 0.5, 0.5, 0.5], ["Pd", "2e", 0, 0.5, 0.5], ["Pd", "2f", 0, 0.5, 0], ["Pd", "8r", 0.2518, 0.2518, 0.2454], ["Ga", "1c", 0.5, 0.5, 0]], "relaxed_in": "r²SCAN", "starting_structure": "a calculated one from the Alexandria database"}, "ground_state": {"method": "r²SCAN", "program": "our DFT code", "energy_above_hull_meV_per_atom": 16, "magnetic_order": "none"}, "notes_on_the_results": {"notes": ["Within 1.5 eV of the Fermi level the density of states, per eV and atom and averaged over about 0.1 eV, is highest (2.16) at −1.40 eV. Within 1.5 eV of the Fermi level it is lowest (0.25) at the upper end of that range."]}, "run_times": {"this_property": ["Our DFT code, r²SCAN single point with density of states (16 atoms, 245 k-points, 1,296-point k-mesh for the density of states): 24 s on 16 vCPUs (AMD EPYC)."]}}